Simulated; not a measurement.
{"formula": "Tl2InUS4", "space_group": "P2/m", "property": "magnetic ground state among collinear orders", "method": {"name": "r²SCAN+rVV10", "program": "dft", "known_error": "On compounds of Ce, Yb and the actinides in our tests, it told rightly whether a magnet has a net moment or is an antiferromagnet in 29 of 41, and gave moments to 30 of 43 that have no magnetic order. Its competing phases and elements may have used any of our builds. Put on one zero, their energies agreed within 0.13 meV per atom in nine of ten, but about one magnetic run in fifty ended in another state."}, "notes": ["The moments are spins alone, and a site's is that within a sphere whose radius is about 0.4 of its atom's shortest bond.", "A label such as S2 counts that element's sites, in the structure's order.", "The values with spin–orbit coupling rest on a further run, with no atom moved and the spins started along c. All the others leave it out. A small change in an actinide's spin doesn't show that the coupling matters little.", "The polarisation is averaged over about 0.1 eV.", "A partly filled 5f shell has several states in r²SCAN, and a calculation can end in one that is up to 0.1 eV per atom above the lowest, with another gap and another ranking of the magnetic orders.", "The moments on uranium are the spins alone, without the orbital moment, which opposes the spin and is usually as large or larger. The real moments on uranium, and their order, may be quite different, or they may vanish.", "r²SCAN puts the filled 5f levels of uranium too high and the empty ones too low, which can close a gap, and then makes its magnetic order and spin polarisation unreliable.", "r²SCAN+rVV10 can give a metal moments that are too large, or that the real one lacks, and can choose the wrong order."], "caution": "Some of these results are doubtful; see the notes after them.", "structure": {"cell": {"a": 7.02, "b": 3.947, "c": 7.78, "beta": 107.17}, "sites": [["Tl", "1a", 0, 0, 0], ["Tl", "1e", 0.5, 0.5, 0], ["In", "1f", 0, 0.5, 0.5], ["U", "1g", 0.5, 0, 0.5], ["S", "2m", 0.22, 0, 0.6936], ["S", "2n", 0.2645, 0.5, 0.2969]], "relaxed_in": "r²SCAN+rVV10", "starting_structure": "a calculated one from the Alexandria database"}, "values": {"magnetic_order": "ferromagnetic", "kind_of_order_is_decided_in_this_method": true, "net_moment_μB_per_formula_unit": 2.77, "magnetisation_T": 0.16, "site_moments_μB": {"In": 0.03, "U": 2.35, "S2": -0.03}, "spin_polarisation_at_fermi_level_percent": 39, "with_spin_orbit": {"sizes_of_spin_moments_μB": {"U": 2.16}, "net_spin_moment_μB_per_formula_unit": 2.58}, "without_it_on_the_same_k_points": {"sizes_of_spin_moments_μB": {"U": 2.34}, "net_spin_moment_μB_per_formula_unit": 2.72}, "list_of_orders": [{"order": "spins opposed in none of the U–U pairs at 3.93 Å, none at 7.04 Å and all at 7.78 Å", "energy_meV_per_magnetic_atom": -1.3}, {"order": "spins opposed in none of the U–U pairs at 3.93 Å, half at 7.04 Å and half at 7.78 Å", "energy_meV_per_magnetic_atom": -0.7}, {"order": "spins opposed in none of the U–U pairs at 3.93 Å, none at 7.04 Å and half at 7.78 Å", "energy_meV_per_magnetic_atom": -0.6}, {"order": "spins opposed in none of the U–U pairs at 3.93 Å, all at 7.04 Å and none at 7.78 Å", "energy_meV_per_magnetic_atom": -0.3}, {"order": "parallel spins", "energy_meV_per_magnetic_atom": 0}, {"order": "spins opposed in all of the U–U pairs at 3.93 Å, none at 7.04 Å and none at 7.78 Å", "energy_meV_per_magnetic_atom": 69}]}, "ground_state": {"method": "r²SCAN+rVV10", "program": "dft", "energy_above_hull_meV_per_atom": 63}, "notes_on_the_results": {"notes": ["By their coarse meshes of k-points, the list's energies can be several meV off.", "The crystal's relaxation moved far from the starting structure.", "This is the lowest state found from 17 collinear starts. The list's distances and energies, per U, are from rougher runs with fewer k-points, on the structure relaxed from parallel spins. With the two compared states relaxed and with the full k-points, the best other state lies 11.3 meV per U higher. The list leaves out further states, from −0.1 up.", "Spin–orbit coupling takes the ground state's density of states at the Fermi level from 0.24 to 0.30 per eV per atom."]}}